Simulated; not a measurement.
{"formula": "Y2Mg3Fe2", "space_group": "Cmmm", "property": "Bader charges", "method": {"name": "r²SCAN, with Bader's analysis of the density", "program": "our DFT code", "known_error": "In our tests on over 100 crystals, our DFT code's and VASP's mean charges of an element differed by 0.01 e in the median, and by about 0.3 e at most, in perchlorates, where our DFT code's match a calculation with all the electrons."}, "notes": ["Sites are numbered by element in the order of the structure's list, and are given only where an element's atoms differ by 0.05 e or more.", "A Bader charge is not an oxidation state: in a salt it's usually smaller, and in an alloy it also counts how the atoms share the space.", "Our own script averages the atoms' charges, and gives any maximum of the density on a bond between two like atoms of a non-metal or metalloid to those atoms.", "Electrons between the atoms, as in an electride, count as an atom's unless the density has a maximum there.", "The remaining notes are on the crystal's structure and ground state.", "r²SCAN puts the magnetic metals Cr, Fe and Co too low in energy beside many of their compounds, so one that has been made can seem unstable, most of all where that element is among its competing phases.", "r²SCAN can give a metal moments that are too large, or that the real one lacks, and can choose the wrong order."], "structure": {"cell": {"a": 4.016, "b": 21.41, "c": 3.674}, "sites": [["Y", "4i", 0, 0.1721, 0], ["Mg", "2a", 0, 0, 0], ["Mg", "4j", 0, 0.4212, 0.5], ["Fe", "4j", 0, 0.2806, 0.5]], "relaxed_in": "r²SCAN", "starting_structure": "a calculated one from the Open Quantum Materials Database"}, "values": {"mean_charges_e": {"Y": 1.39, "Mg": 0.09, "Fe": -1.53}, "charges_of_unlike_sites_e": {"Mg1": -0.38, "Mg2": 0.33}, "mean_basin_volumes_Å3": {"Y": 17.9, "Mg": 23.6, "Fe": 25.6}}, "ground_state": {"method": "r²SCAN", "program": "our DFT code", "energy_above_hull_meV_per_atom": 113, "magnetic_order": "antiferromagnetic"}, "run_times": {"this_property": ["Our DFT code, r²SCAN single point with Bader charges (14 atoms, 288 k-points, spin-polarised): 50 s on 16 vCPUs (AMD EPYC)."]}}